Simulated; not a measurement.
{"formula": "K2EuSiSe5", "space_group": "P2_1/c", "property": "relaxed structure and ground state", "method": {"name": "PBE0", "program": "our DFT code", "in_general": "The crystal is relaxed with density functional theory in our DFT code, a plane-wave PAW code, using PBE0, a hybrid functional with a quarter of exact exchange, with spin. DFT starts from a learned potential's guess (PET-MAD or PET-OMat) where that lies near the starting structure, and from the starting structure too where the guess goes far. A few collinear magnetic orders are tried wherever a moment survives, and the relaxation keeps the starting symmetry unless such an order lowers it. All this is at 0 K, for perfectly ordered crystals, without zero-point energy, spin–orbit coupling, a Hubbard U or long-range dispersion forces. Here r²SCAN relaxes each crystal first and searches its magnetic orders. PBE0 then relaxes it again on a coarser k-mesh, and its energy is corrected to the usual mesh by the change that r²SCAN shows between the two. In HSE06, where we tested it, that leaves an error of about 2 meV per atom in an insulator, and up to 20 in a metal. Where both functionals give a crystal no moments and a gap of over 0.15 eV, and r²SCAN shows that the coarser mesh displaces its structure, that is corrected in the same way.", "caveats": ["With divalent europium a hybrid's gap can depend on the code. In HSE06, on the same structures of 18 such crystals, VASP's gap was 6 to about 75% narrower than that of our DFT code, with a median of 13%. The difference was mostly about 0.2 eV, so it matters most in narrow gaps. Our DFT code is probably nearer to HSE06's own result, since its all-electron and PAW gaps agreed within 3% in three such crystals, though no independent code has confirmed that."]}, "notes": ["Eu's 4f electrons are in the valence. Functionals often place such levels poorly, and we haven't tested PBE0 on them."], "values": {"volume_Å3_per_atom": 29.41, "density_g_per_cm3": 4.1, "formation_energy_eV_per_atom": -1.23, "band_gap_eV": 2.95, "least_direct_gap_eV": 2.98, "magnetic_order": "ferromagnetic", "net_spin_moment_μB_per_formula_unit": 7.0, "largest_atomic_spin_moment_μB": 6.93}, "structure": {"cell": {"a": 11.747, "b": 10.003, "c": 9.014, "beta": 91.53}, "sites": [["K", "4e", 0.0653, 0.1922, 0.0548], ["K", "4e", 0.1991, 0.5564, 0.8789], ["Eu", "4e", 0.4835, 0.2288, 0.109], ["Si", "4e", 0.2538, 0.0259, 0.7908], ["Se", "4e", 0.0765, 0.5061, 0.1964], ["Se", "4e", 0.2423, 0.6193, 0.4921], ["Se", "4e", 0.2876, 0.2399, 0.8573], ["Se", "4e", 0.3989, 0.534, 0.1438], ["Se", "4e", 0.405, 0.567, 0.6521]], "relaxed_in": "PBE0", "starting_structure": "a measured one from the Crystallography Open Database", "before_relaxation": {"space_group": "P2_1/c", "cell": {"a": 11.669, "b": 9.844, "c": 8.917, "beta": 91.58}, "sites": [["K", "4e", 0.0602, 0.1973, 0.0443], ["K", "4e", 0.1959, 0.5581, 0.8718], ["Eu", "4e", 0.4838, 0.2337, 0.1029], ["Si", "4e", 0.2526, 0.0218, 0.7879], ["Se", "4e", 0.0742, 0.5159, 0.1947], ["Se", "4e", 0.2427, 0.622, 0.4944], ["Se", "4e", 0.2855, 0.2404, 0.8495], ["Se", "4e", 0.3977, 0.5405, 0.139], ["Se", "4e", 0.4063, 0.5638, 0.6556]]}}, "measured": ["Measured at 171 K: a = 11.669 Å, b = 9.844 Å, c = 8.917 Å and β = 91.58° (Evenson and Dorhout, Inorganic Chemistry, 2001; COD 4319632). The relaxed volume is 3.4% larger. In the measured cell, the relaxed fractional coordinates put every atom within 0.13 Å of its measured place."], "notes_on_the_results": {"notes": ["Relaxed K₂EuSiSe₅: space group P2_1/c, 36 atoms in the primitive cell, 29.41 Å³ per atom, 4.10 g/cm³", "Neighbours: K1 has 8 Se at 3.23 to 4.10 Å, 1 Si at 3.69 Å and 2 K at 4.05 and 4.12 Å [1 more Se at 4.82 Å]. K2 has 7 Se at 3.21 to 3.59 Å. Eu has 9 Se at 3.13 to 3.59 Å. Si has 4 Se at 2.25 to 2.33 Å [SiSe₄ tetrahedron, angles 98 to 116°]. Se1 has 1 Si at 2.25 Å and 6 K at 3.28 to 4.10 Å. Se2 has 1 Si at 2.33 Å, 1 Se at 2.42 Å (Si–Se–Se 106°), 4 K at 3.43 to 3.80 Å and 1 Eu at 3.54 Å. Se3 has 1 Si at 2.26 Å, 2 Eu at 3.19 and 3.27 Å and 3 K (1 at 3.23, 1 at 3.34 and 1 at 3.79 Å). Se4 has 1 Si at 2.27 Å, 3 Eu (1 at 3.23, 1 at 3.24 and 1 at 3.59 Å) and 1 K at 3.31 Å. Se5 has 1 Se at 2.42 Å, 3 Eu (1 at 3.13, 1 at 3.17 and 1 at 3.22 Å) and 1 K at 3.21 Å.", "DFT ends in this structure both from the starting structure and from a learned potential's guess. Those two relaxations were in r²SCAN, from whose result PBE0 went on.", "Formation energy: −1.230 eV per atom, from bcc K (space group Im-3m), distorted bcc Eu (space group Cmme, antiferromagnetic in the lowest state that our search found in PBE0), Si (space group Fd-3m) and trigonal Se (space group P3_121).", "Magnetism: ferromagnetic, with a net moment of 7.00 μB per formula unit (μ₀M = 0.308 T). The moments within atomic spheres, whose radii are about 0.4 of each atom's shortest bond and so grow with it, are Eu 6.93 μB. This order is the lowest that a search in r²SCAN found from 13 collinear starts. PBE0 didn't give both parallel and opposed spins in states that can be compared, so no energy between orders is given. In r²SCAN itself, the best order with opposed spins lies within 0.1 meV per Eu of parallel spins.", "r²SCAN had relaxed the crystal to 28.66 Å³ per atom.", "Band gap (PBE0): 2.95 eV, indirect, from a point near k = (0, 0.27, 0) to a point near k = (0.33, 0.02, 0.2). At their nearest, the two edges' k-points lie 0.28 Å⁻¹ apart. Both edges belong to the majority spin. The least direct gap within one spin is 2.98 eV, at a point near k = (0.33, 0.02, 0.2). On this structure r²SCAN's gap is 0.55 eV, and direct. Here k is in the reciprocal axes of the conventional cell."]}, "run_times": {"this_calculation": ["The learned potential PET-OMat, first guess at the structure, which DFT may not use (36 atoms): 8 s on 4 vCPUs (Intel Xeon).", "Our DFT code, r²SCAN single point, 25 runs (spin-polarised): from 17 s (36 atoms, 12 k-points) to 3.2 min (36 atoms, 64 k-points) on 16 vCPUs, summing to 25 min.", "Our DFT code, r²SCAN single point (36 atoms, 4 k-points, spin-polarised): 51 s on 4 vCPUs (Intel Xeon).", "Our DFT code, r²SCAN relaxation, 2 runs (36 atoms, spin-polarised): 62 s (12 k-points, 8 steps) and 2.9 min (24 k-points, 10 steps) on 16 vCPUs (AMD EPYC).", "Our DFT code, PBE0 single point, 2 runs (36 atoms, spin-polarised): 55 s (6 k-points) and 97 s (4 k-points) on 32 vCPUs (AMD EPYC).", "Our DFT code, PBEsol+U single point (36 atoms, 4 k-points, spin-polarised): 84 s on 4 vCPUs (Intel Xeon).", "Our DFT code, PBE0 single point (36 atoms, 4 k-points, spin-polarised): 7.2 min on 32 vCPUs (AMD EPYC).", "Our DFT code, PBE0 relaxation (36 atoms, 4 k-points, spin-polarised, 10 steps): 4.6 min on 32 vCPUs (AMD EPYC).", "Our DFT code, r²SCAN single point with band energies, 3 runs (36 atoms, 40 k-points, spin-polarised): from 2.3 min (bands at 34 k-points) to 5.8 min (bands at 71 k-points) on 16 vCPUs (Intel Xeon), summing to 11 min.", "Our DFT code, PBE0 single point with band energies (36 atoms, 6 k-points, bands at 2 k-points, spin-polarised): 1.7 min on 32 vCPUs (AMD EPYC).", "Together these used 19 vCPU-hours."]}}